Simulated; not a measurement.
{"formula": "CuNi2GeO6", "space_group": "R3", "property": "relaxed structure and formation energy", "method": {"name": "r²SCAN+U (U = 2.4 eV on Ni)", "program": "dft", "known_error": "On oxides and halides with a U in our tests, it missed measured formation enthalpies by 0.03 eV per atom and volumes by 1% on average. Its competing phases and elements may have used any of our builds. Put on one zero, their energies agreed within 0.13 meV per atom in nine of ten, but about one magnetic run in fifty ended in another state."}, "notes": ["A learned potential took the relaxation's first steps, and DFT finished it. No distortion of lower symmetry was looked for, except any that an order of spins or orbitals brings, so the crystal may be unstable against one.", "The hull is built from a list of measured and predicted phases of these elements, in the same method. Most of those were relaxed by a learned potential and then loosely by DFT, which in a few left the potential's cell as it was.", "The energies of the metals with a U, and of O₂, F₂ and Cl₂, each have a shift that is fitted to measured formation enthalpies.", "The states at the Fermi level are averaged over about 0.1 eV.", "A label such as Ni1 counts that element's sites, in the structure's order.", "The formation energy is relative to fcc Cu, Ni's fitted energy, diamond Ge and O₂'s fitted energy.", "Our list of phases has no other structure of this formula, so none was compared.", "r²SCAN binds monovalent Cu in oxides too weakly against divalent Cu and the metal, by about 0.1 eV for each Cu atom in our test against measurement. So it makes Cu₂O unstable against CuO and Cu, though the real one is stable.", "r²SCAN+U can choose the wrong magnetic order, or give one to a crystal that really has none."], "caution": "Some of these results are doubtful; see the notes after them.", "values": {"formation_energy_eV_per_atom": -1.202, "energy_above_hull_meV_per_atom": 84, "band_gap_eV": 0.0, "states_at_fermi_level_per_eV_per_atom": 0.15, "unenhanced_sommerfeld_coefficient_mJ_per_K2_per_mol_of_atoms": 0.35, "density_g_per_cm3": 6.16, "volume_Å3_per_atom": 9.43, "magnetic_order": "ferrimagnetic", "kind_of_order_is_decided_in_this_method": true, "net_moment_μB_per_formula_unit": 1.0, "dimensions_of_bonding": 3, "is_polar": true, "nearest_neighbours_Å": {"Ge–O": 1.85, "Cu–O": 1.95, "Ni–O": 1.95}, "neighbours": {"Cu": "6 O (3 at 1.95 and 3 at 2.10 Å) [CuO₆ octahedron, angles 79 to 101°]", "Ni1": "6 O (3 at 1.95 and 3 at 1.98 Å) [NiO₆ octahedron, angles 83 to 100°]", "Ni2": "6 O (3 at 1.99 and 3 at 2.03 Å) [NiO₆ octahedron, angles 78 to 100°]", "Ge": "6 O (3 at 1.85 and 3 at 1.97 Å) [GeO₆ octahedron, angles 81 to 100°]", "O1": "1 Ge at 1.85 Å, 2 Ni at 1.98 and 1.99 Å and 1 Cu at 2.10 Å", "O2": "2 Ni at 1.95 and 2.03 Å, 1 Cu at 1.95 Å and 1 Ge at 1.97 Å"}, "shortest_distances_of_other_pairs_Å": {"Cu–Ni": 2.68, "Ni–Ge": 2.7, "Ni–Ni": 3.58, "Cu–Ge": 3.59}, "lowest_mixture_of_other_formulas": [{"formula": "Ni2GeO4", "space_group": "Fd-3m", "share_of_atoms": 0.7, "formation_energy_eV_per_atom": -1.587, "structure_is_from": "the Materials Project"}, {"formula": "Cu3O4", "space_group": "P2_1/c", "share_of_atoms": 0.233, "formation_energy_eV_per_atom": -0.753, "structure_is_by_analogy": true}, {"formula": "O2", "share_of_atoms": 0.067}], "energy_above_that_mixture_meV_per_atom": 84}, "structure": {"cell": {"a": 4.931, "c": 13.428}, "sites": [["Cu", "3a", 0, 0, 0], ["Ni", "3a", 0, 0, 0.1996], ["Ni", "3a", 0, 0, 0.7046], ["Ge", "3a", 0, 0, 0.5034], ["O", "9b", 0.0145, 0.3644, 0.7732], ["O", "9b", 0.0351, 0.6683, 0.2673]], "relaxed_in": "r²SCAN+U (U = 2.4 eV on Ni)", "before_relaxation": {"source": "a calculated one from the Alexandria database", "space_group": "P1", "cell": {"a": 4.904, "b": 5.034, "c": 5.229, "alpha": 63.27, "beta": 88.96, "gamma": 62.45}, "sites": [["Cu", "1a", 0, 0, 0], ["Ni", "1a", 0.196, 0.5946, 0.5967], ["Ni", "1a", 0.706, 0.5817, 0.1064], ["Ge", "1a", 0.4963, 0.9953, 0.4993], ["O", "1a", 0.1176, 0.0926, 0.2942], ["O", "1a", 0.2882, 0.1013, 0.7949], ["O", "1a", 0.4333, 0.432, 0.3336], ["O", "1a", 0.5843, 0.5335, 0.776], ["O", "1a", 0.7924, 0.8052, 0.3013], ["O", "1a", 0.9011, 0.8035, 0.803]]}}, "notes_on_the_results": {"notes": ["The crystal's relaxation began in space group P1 with 10 atoms in the primitive cell, and ended within 0.03 Å of the higher symmetry of space group R3.", "Through its 6 O, Cu shares a face with 1 Ni, edges with 3 Ni, and corners with 3 Ni and 6 Ge. Through its 6 O, Ni1 shares a face with 1 Cu, edges with 3 Ge, and corners with 3 Cu and 6 Ni (Ni–O–Ni 129 to 134°). Through its 6 O, Ni2 shares a face with 1 Ge, edges with 3 Cu, and corners with 6 Ni (Ni–O–Ni 129 to 134°) and 3 Ge. Through its 6 O, Ge shares a face with 1 Ni, edges with 3 Ni, and corners with 6 Cu and 3 Ni.", "Occupations of the d shells' natural orbitals, out of 1 for each spin, with U = 2.4 eV on Ni: Ni1, majority 1.00, 0.99 × 2, 0.88 × 2 and minority 1.00 × 3, 0.23 × 2; Ni2, majority 0.99 × 3, 0.94 × 2 and minority 1.00 × 3, 0.18 × 2.", "The electrons with a U may settle in several states, and this is the lowest that a search found in this cell.", "It has no gap, as the valence and conduction bands overlap, by at least 0.67 eV.", "The crystal comes out as a metal with its U, which suits insulators: a U favours moments, and an order of charges or orbitals that would open a gap can be missed."]}, "run_times": {"relaxation_and_ground_state": ["The learned potential PET-OMat, first guess at the structure, which DFT may not use (10 atoms): 13 s on 4 vCPUs (AMD EPYC).", "r²SCAN+U single point, 20 runs (10 atoms): from 15 s (60 k-points, spin-polarised, light settings) to 37 s (144 k-points, spin-polarised, light settings) on 4 vCPUs (AMD EPYC), summing to 9.5 min.", "r²SCAN+U single point, 28 runs (spin-polarised): from 12 s (10 atoms, 210 k-points, light settings) to 38 s (20 atoms, 200 k-points) on 16 vCPUs, summing to 8.6 min.", "r²SCAN+U search for the lowest filling of the orbitals, 3 runs (10 atoms, 3×3×3 k-mesh, spin-polarised, light settings): 18 to 63 s each on 4 vCPUs (AMD EPYC), summing to 2.0 min.", "r²SCAN+U relaxation, 8 runs (spin-polarised): from 19 s (20 atoms, 96 k-points, 2 steps) to 2.8 min (10 atoms, 448 k-points, 24 steps) on 16 vCPUs, summing to 11 min.", "r²SCAN+U single point (10 atoms, 5×5×5 k-mesh, spin-polarised, light settings): 92 s on 4 vCPUs (AMD EPYC).", "r²SCAN+U single point (10 atoms, 210 k-points, spin-polarised, light settings): 44 s on 16 vCPUs (AMD EPYC).", "r²SCAN+U single point with band energies, 5 runs (10 atoms, 10×10×10 k-mesh, spin-polarised): from 52 s (bands at 15 k-points) to 78 s (bands at 577 k-points) on 16 vCPUs, summing to 5.3 min.", "Together these used 7.8 vCPU-hours."]}}